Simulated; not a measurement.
{"formula": "LiVO(CO3)", "space_group": "P2_1/c", "property": "effective masses", "method": {"name": "r²SCAN+U without spin–orbit coupling or phonons, as the bare bands' conductivity masses, averaged over each edge's carriers at 300 K", "program": "The DFT code and BoltzTraP2 26.3.1"}, "notes": ["A carrier's mass is the harmonic mean over directions.", "The distance to the next band is the least at one k-point, among the states within 0.1 eV of the edge.", "A density-of-states mass is that of one band with both spins which would hold as many carriers.", "The moments are held in their order, which a real crystal may have lost at 300 K. Another order, even of nearly the same energy, can halve or double a heavy mass.", "Values are capped at 50 mₑ. A heavier mass is only rough, and the interpolation's noise can make it far too light.", "These masses can depend strongly on the U, and with the same U two codes differed by a quarter in one of our tests. Real carriers in such a crystal may hop as small polarons, which are left out.", "Coordinates of k are in the reciprocal axes of the conventional cell.", "The remaining notes are on the crystal's structure and ground state.", "In our tests on oxides, the gap in r²SCAN with a U missed measured ones by 0.5 eV on average, and was about as often too wide as too narrow.", "r²SCAN+U can choose the wrong magnetic order, or give one to a crystal that really has none."], "caution": "Some of these results are doubtful; see the notes after them.", "structure": {"cell": {"a": 3.118, "b": 9.261, "c": 9.24, "beta": 91.61}, "sites": [["Li", "4e", 0.2496, 0.1927, 0.4078], ["V", "4e", 0.2629, 0.5612, 0.3813], ["C", "4e", 0.245, 0.6307, 0.8348], ["O", "4e", 0.2343, 0.5077, 0.7606], ["O", "4e", 0.2403, 0.6288, 0.9689], ["O", "4e", 0.2466, 0.1122, 0.9983], ["O", "4e", 0.2654, 0.7495, 0.7606]], "relaxed_in": "r²SCAN+U (U = 1 eV on V)", "starting_structure": "a calculated one from the Materials Project"}, "values": {"electron_mass_mₑ": 7.7, "electron_masses_by_direction_mₑ": {"along a": 3.7, "along b": 13, "along c": 22}, "electron_density_of_states_mass_mₑ": 4.5, "effective_density_of_conduction_states_at_300_K_per_cm3": 2.4e+20, "conduction_bottom_at": "zone-boundary point k = (0.5, 0, 0)", "distance_to_the_next_conduction_band_of_its_spin_eV": 0.0, "distance_to_the_conduction_bottom_of_the_other_spin_eV": 1.17, "hole_mass_mₑ": 12, "hole_masses_by_direction_mₑ": {"along a": 4.9, "along c": "over 50", "along b": "over 50"}, "hole_density_of_states_mass_mₑ": 15, "effective_density_of_valence_states_at_300_K_per_cm3": 1.5e+21, "valence_top_at": "near k = (0.21, 0.04, −0.29)", "distance_to_the_next_valence_band_of_its_spin_eV": 0.0, "distance_to_the_valence_top_of_the_other_spin_eV": 1.6}, "ground_state": {"method": "r²SCAN+U", "program": "dft", "energy_above_hull_meV_per_atom": 41, "magnetic_order": "ferromagnetic", "kind_of_order_is_decided_in_this_method": false}, "notes_on_the_results": {"notes": ["Holes, whose edge lies at a point near k = (0.21, 0.04, −0.29): 4.88 mₑ along a, 54 along c and 56 along b, with a harmonic mean of 12.4. Their density-of-states mass, that of one band with both spins which would hold as many carriers as all their valleys do, is 15.1 mₑ. At the edge's own wavevector, the next band of its spin lies 0.04 eV lower. Among the states within 0.1 eV of the edge, that vertical distance falls to zero. The other spin's edge lies about 1.60 eV lower.", "The gap of these bands, 1.22 eV, is well under HSE06's, 2.70, but HSE06 can overstate the gaps of such compounds, so either may be the nearer.", "The remaining notes are on the crystal's structure and ground state.", "The magnetic order is undecided, since the lowest states are too close to rank with confidence.", "The gap depends on the order: in r²SCAN+U and on the same k-points, another state, with opposed spins and no net moment, has a gap that is 0.06 eV wider."], "on_the_method": {"known_error": "We have no test on magnets or on bands as narrow as its electrons' and holes', whose masses depend strongly on the functional and the U, and whose real carriers often hop as small polarons."}}, "run_times": {"this_property": ["r²SCAN+U single point with band energies, 5 runs (28 atoms, 144 k-points, spin-polarised): from 21 s (bands at 1 k-point) to 2.0 min (bands at 320 k-points) on 16 vCPUs, summing to 4.9 min.", "BoltzTraP2, band interpolation and Boltzmann transport (28 atoms, 12 bands, 323 irreducible k-points): 5 s on 4 vCPUs (Intel Xeon).", "Together these used 79 vCPU-minutes."]}}